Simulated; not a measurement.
{"formula": "CuTa2O6", "space_group": "Imm2", "property": "magnetic ordering temperature, exchange couplings and magnons", "method": {"name": "r²SCAN+U (U = 3 eV on Cu) fit to collinear orders' energies, with a classical Monte Carlo", "program": "The DFT code and UppASD 6.0.2", "known_error": "Our tests had too few crystals with such spins to give its error."}, "notes": ["The couplings are from the energies of collinear orders, with the relaxed crystal held. 20 runs were made, in cells of up to 36 atoms. The k-meshes have 24 to 54 points.", "Without a U, this fit gave KCuF₃ five times its measured temperature, so with spins on Cu its temperatures may be far too high.", "The Curie–Weiss temperature is much rougher than an ordering temperature, and can have the wrong sign where couplings compete.", "A coupling's neighbours are the number of such pairs that an atom of its first site has, on average.", "With the same couplings, quantum spins S would have mean-field and Curie–Weiss temperatures (S + 1)/S times as large as these classical ones.", "With a U the couplings and magnons may still be too strong. Classical spins order too low, which can hide that in the temperature.", "The values leave out spin–orbit coupling.", "The remaining notes are on the crystal's structure and ground state.", "In our tests on ten oxides and oxychlorides of divalent Cu, the gap in r²SCAN with a U missed measured ones by 0.4 eV on average, and was from 1.0 too narrow to 0.4 too wide.", "r²SCAN+U can choose the wrong magnetic order, or give one to a crystal that really has none."], "caution": "Some of these results are doubtful; see the notes after them.", "structure": {"cell": {"a": 5.648, "b": 7.431, "c": 5.179}, "sites": [["Cu", "2a", 0, 0, 0], ["Ta", "4d", 0, 0.2539, 0.4264], ["O", "2a", 0, 0, 0.5702], ["O", "2b", 0, 0.5, 0.3128], ["O", "8e", 0.2249, 0.1852, 0.1342]], "relaxed_in": "r²SCAN+U (U = 3 eV on Cu)", "starting_structure": "a calculated one from the Materials Project"}, "values": {"neel_temperature_K": 2.5, "mean_field_temperature_K": 4.0, "curie_weiss_temperature_K": -8.1, "model_keeps_the_order": true, "magnon_bandwidth_meV": 2.5, "fastest_magnon_speed_km_per_s": 2.1, "mean_spins_with_what_they_induce_μB": {"Cu": 1.0}, "chief_couplings": [{"pair": "Cu–Cu", "distance_Å": 5.18, "neighbours": 2, "spins": "opposed", "J_meV": -0.07}, {"pair": "Cu–Cu", "distance_Å": 5.34, "neighbours": 8, "spins": "half opposed", "J_meV": -0.13}, {"pair": "Cu–Cu", "distance_Å": 5.65, "neighbours": 2, "spins": "opposed", "J_meV": -0.17}, {"pair": "Cu–Cu", "distance_Å": 7.43, "neighbours": 2, "spins": "opposed", "J_meV": -0.28}]}, "ground_state": {"method": "r²SCAN+U", "program": "dft", "energy_above_hull_meV_per_atom": 67, "magnetic_order": "antiferromagnetic"}, "notes_on_the_results": {"notes": ["They are fitted to E = −Σ J e·e over pairs of unit vectors, so a positive J favours parallel spins. There are 7 couplings, out to 9.1 Å, which take in those of longer bonds. Of the couplings, 3 are too small to tell from none, and taken as none. The fit misses the energies by 0.02 meV per spin, where those energies span 1.6 meV per spin.", "All of one atom's couplings add up to: Cu +1.03 meV. In such a sum each counts as positive where it favours this order. In the model, parallel spins lie 1.6 meV per spin above this order, with the structure held.", "In the model this order is stable against every small turn, so no spiral, canting or other order lies lower.", "Couplings that oppose this order cancel 34% of those that favour it. The Monte Carlo's figure is sensitive to errors in that share.", "The magnons are from linear spin-wave theory without anisotropy. The lowest branch's long waves travel at up to 1.2 km/s. Another branch, with little or no gap, reaches 2.1 km/s, by the same theory in our own scripts. The second is taken as the magnons' speed.", "The remaining notes are on the crystal's structure and ground state.", "The crystal lies 67 meV per atom above another structure of this formula, one from OQMD in space group Pmmm."]}, "run_times": {"this_property": ["r²SCAN+U single point, 6 runs (36 atoms, spin-polarised): from 16 s (3×3×3 k-mesh) to 29 s (24 k-points) on 16 vCPUs (AMD EPYC), summing to 2.2 min.", "r²SCAN+U single point, 14 runs (spin-polarised): from 25 s (18 atoms, 54 k-points) to 74 s (36 atoms, 24 k-points) on 4 vCPUs (AMD EPYC), summing to 10 min.", "UppASD, classical Heisenberg Monte Carlo temperature scan with the model's ground state and spin waves (4 spins and 28 couplings per cell, supercells of some thousands of spins): 28 s on 16 vCPUs (AMD EPYC).", "Together these used 84 vCPU-minutes."]}}